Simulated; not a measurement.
{"formula": "CaV3O(PO4)3", "space_group": "P2_1", "property": "magnetic ground state among collinear orders", "method": {"name": "r²SCAN+U (U = 1 eV on V)", "program": "dft", "known_error": "On oxides and halides with a U in our tests, it told rightly whether a magnet has a net moment or is an antiferromagnet in 158 of 184, missed measured ordered moments by 0.3 μB on average, and gave an order to 10 of 11 that really have none. Its competing phases and elements may have used any of our builds. Put on one zero, their energies agreed within 0.13 meV per atom in nine of ten, but about one magnetic run in fifty ended in another state."}, "notes": ["The moments are spins alone, and a site's is that within a sphere whose radius is about 0.4 of its atom's shortest bond.", "A label such as V3 counts that element's sites, in the structure's order.", "In our tests on oxides, the gap in r²SCAN with a U missed measured ones by 0.5 eV on average, and was about as often too wide as too narrow.", "With a U, an order of the d orbitals can distort a crystal far more than it really does."], "caution": "Some of these results are doubtful; see the notes after them.", "structure": {"cell": {"a": 7.452, "b": 6.424, "c": 10.202, "beta": 99.99}, "sites": [["Ca", "2a", 0.1623, 0, 0.1985], ["V", "2a", 0.1486, 0.0022, 0.7984], ["V", "2a", 0.2777, 0.4955, 0.4377], ["V", "2a", 0.4993, 0.2526, 0.0001], ["P", "2a", 0.1815, 0.5033, 0.1113], ["P", "2a", 0.2377, 0.5054, 0.7639], ["P", "2a", 0.2855, 0.999, 0.5109], ["O", "2a", 0.0122, 0.0032, 0.9677], ["O", "2a", 0.1198, 0.6886, 0.7927], ["O", "2a", 0.1221, 0.3165, 0.7856], ["O", "2a", 0.1394, 0.5053, 0.255], ["O", "2a", 0.1514, 0.9951, 0.6081], ["O", "2a", 0.249, 0.1887, 0.4163], ["O", "2a", 0.2572, 0.8143, 0.414], ["O", "2a", 0.2878, 0.5173, 0.6256], ["O", "2a", 0.289, 0.304, 0.0945], ["O", "2a", 0.2897, 0.7014, 0.0933], ["O", "2a", 0.3763, 0.0027, 0.9085], ["O", "2a", 0.4189, 0.5024, 0.867], ["O", "2a", 0.4795, 0.0093, 0.5921]], "relaxed_in": "r²SCAN+U (U = 1 eV on V)", "starting_structure": "a calculated one from the Materials Project"}, "values": {"magnetic_order": "ferromagnetic", "kind_of_order_is_decided_in_this_method": false, "net_moment_μB_per_formula_unit": 6.0, "magnetisation_T": 0.29, "site_moments_μB": {"V3": 1.6, "V1": 1.48, "V2": 1.49, "O11": -0.06}, "list_of_orders": [{"order": "spins opposed in none of the V3–V3 pairs at 3.21 Å, all of the V1–V2 pairs at 3.64 Å and all of the V2–V2 pairs at 4.63 Å", "energy_meV_per_magnetic_atom": -0.3}, {"order": "spins opposed in none of the V3–V3 pairs at 3.21 Å, all of the V1–V2 pairs at 3.64 Å and none of the V2–V2 pairs at 4.63 Å", "energy_meV_per_magnetic_atom": -0.3}, {"order": "parallel spins", "energy_meV_per_magnetic_atom": 0}, {"order": "spins opposed in all of the V3–V3 pairs at 3.21 Å and all of the V1–V2 pairs at 3.64 Å", "energy_meV_per_magnetic_atom": 10.9}]}, "ground_state": {"method": "r²SCAN+U", "program": "dft", "energy_above_hull_meV_per_atom": 16}, "notes_on_the_results": {"notes": ["By their coarse meshes of k-points, the list's energies can be several meV off.", "The crystal's relaxation began in space group P2_1/m with 40 atoms in the primitive cell, and didn't keep that symmetry.", "The magnetic order is undecided, since the lowest states are too close to rank with confidence. One of them has opposed spins and no net moment, and the values are for another.", "No state is clearly lower than this one, of those found from 49 collinear starts. The list's distances and energies, per V, are from rougher runs with fewer k-points, on the structure relaxed from parallel spins. With the two compared states relaxed and with the full k-points, the best other state lies 0.4 meV per V lower. That is so slight that parallel spins are shown by convention. The list leaves out further states, from +0.1 up.", "The electrons with a U may settle in several states, and this is the lowest that a search found in this cell. The orbitals with a U have less symmetry than the starting structure, and the atoms were free to follow."]}}